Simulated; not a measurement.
{"formula": "Y4PdAg3", "space_group": "Pmm2", "property": "relaxed structure and formation energy", "method": {"name": "r²SCAN", "program": "dft", "known_error": "On alloys and other crystals with few anions or none in our tests, it missed measured formation enthalpies by 0.05 eV per atom and volumes by 1.5% on average. Its competing phases and elements may have used any of our builds. Put on one zero, their energies agreed within 0.13 meV per atom in nine of ten, but about one magnetic run in fifty ended in another state."}, "notes": ["A learned potential took the relaxation's first steps, and DFT finished it. No distortion of lower symmetry was looked for, except any that an order of spins or orbitals brings, so the crystal may be unstable against one.", "The hull is built from a list of measured and predicted phases of these elements, in the same method. Most of those were relaxed by a learned potential and then loosely by DFT, which in a few left the potential's cell as it was.", "In our tests the cohesive energies of 22 transition metals missed by 0.4 eV per atom on average, and a compound carries its elements' errors in proportion.", "The states at the Fermi level are averaged over about 0.1 eV.", "A label such as Y1 counts that element's sites, in the structure's order.", "The formation energy is relative to hcp Y (ferromagnetic in r²SCAN, unlike the real metal; the moments lower that metal by about 40 meV per Y atom), fcc Pd (ferromagnetic in r²SCAN, unlike the real metal; the moments lower that metal by about 10 meV per Pd atom) and fcc Ag."], "structure": {"cell": {"a": 3.748, "b": 4.759, "c": 10.785}, "sites": [["Y", "1a", 0, 0, 0], ["Y", "1b", 0, 0.5, 0.2915], ["Y", "1c", 0.5, 0, 0.5194], ["Y", "1d", 0.5, 0.5, 0.7866], ["Pd", "1a", 0, 0, 0.7315], ["Ag", "1b", 0, 0.5, 0.5689], ["Ag", "1c", 0.5, 0, 0.2296], ["Ag", "1d", 0.5, 0.5, 0.0679]], "relaxed_in": "r²SCAN", "before_relaxation": {"source": "a guess, made by putting other elements into a known structure and scaling its cell", "space_group": "Pmm2", "cell": {"a": 3.934, "b": 4.643, "c": 10.778}, "sites": [["Y", "1a", 0, 0, 0], ["Y", "1b", 0, 0.5, 0.2791], ["Y", "1c", 0.5, 0, 0.4986], ["Y", "1d", 0.5, 0.5, 0.7783], ["Pd", "1a", 0, 0, 0.7165], ["Ag", "1b", 0, 0.5, 0.5616], ["Ag", "1c", 0.5, 0, 0.2105], ["Ag", "1d", 0.5, 0.5, 0.0676]]}}, "values": {"formation_energy_eV_per_atom": -0.457, "energy_above_hull_meV_per_atom": 16, "cohesive_energy_eV_per_atom": 4.11, "band_gap_eV": 0.0, "states_at_fermi_level_per_eV_per_atom": 0.66, "unenhanced_sommerfeld_coefficient_mJ_per_K2_per_mol_of_atoms": 1.56, "density_g_per_cm3": 6.78, "volume_Å3_per_atom": 24.05, "magnetic_order": "none", "dimensions_of_bonding": 3, "is_polar": true, "nearest_neighbours_Å": {"Y–Pd": 2.9, "Ag–Ag": 2.95, "Pd–Ag": 2.96, "Y–Ag": 2.99}, "neighbours": {"Y1": "1 Pd at 2.90 Å and 6 Ag (2 at 3.11 and 4 at 3.12 Å)", "Y2": "7 Ag (1 at 2.99, 2 at 3.05 and 4 at 3.10 Å)", "Y3": "2 Pd at 2.96 Å and 5 Ag (4 at 3.08 and 1 at 3.13 Å)", "Y4": "3 Ag (2 at 3.00 and 1 at 3.03 Å) and 4 Pd at 3.09 Å", "Pd": "7 Y (1 at 2.90, 2 at 2.96 and 4 at 3.09 Å) and 2 Ag at 2.96 Å", "Ag1": "2 Pd at 2.96 Å and 7 Y (1 at 2.99, 2 at 3.00 and 4 at 3.08 Å)", "Ag2 and Ag3": "2 Ag at 2.95 Å and 7 Y at 3.03 to 3.13 Å"}, "shortest_distances_of_other_pairs_Å": {"Y–Y": 3.74, "Pd–Pd": 3.75}, "lowest_mixture_of_other_formulas": [{"formula": "YAg", "space_group": "Pm-3m", "share_of_atoms": 0.75, "formation_energy_eV_per_atom": -0.323, "structure_is_from": "the Materials Project"}, {"formula": "YPd", "space_group": "Cmcm", "share_of_atoms": 0.25, "formation_energy_eV_per_atom": -0.921, "structure_is_from": "the Materials Project"}], "energy_above_that_mixture_meV_per_atom": 16}, "notes_on_the_results": {"notes": ["Another structure of this formula, one from Alexandria in space group P4/mmm, lies 4 meV per atom below the crystal, which counts as a tie, and its volume is about 4% smaller.", "No lower state came from starting with parallel or opposed spins."]}, "run_times": {"relaxation_and_ground_state": ["The learned potential PET-MAD, first guess at the structure, which DFT may not use (8 atoms): 11 s on 4 vCPUs (Intel Xeon).", "r²SCAN single point, 14 runs (8 atoms): from 34 s (48 k-points, spin-polarised) to 81 s (180 k-points, spin-polarised, light settings) on 4 vCPUs (Intel Xeon), summing to 13 min.", "r²SCAN single point (16 atoms, 96 k-points, spin-polarised, light settings): 34 s on 16 vCPUs (Intel Xeon).", "r²SCAN relaxation (8 atoms, 210 k-points, 5 steps): 16 s on 16 vCPUs (Intel Xeon).", "r²SCAN single point with band energies (8 atoms, 240 k-points, bands at 214 k-points): 9 s on 16 vCPUs (AMD EPYC).", "Together these used 68 vCPU-minutes."]}}